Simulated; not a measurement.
{"title": "A matched pair for the selective deposition of Ru: Ru(tmm)(CO)₃, with SiH₃(nBu) as the inhibitor, on Ru(0001) and on SiO₂", "precursor": "Ru(tmm)(CO)₃ [tricarbonyl(trimethylenemethane)ruthenium]", "inhibitor": "SiH₃(nBu) [butylsilane]", "series": ["Selective deposition: Ru(tmm)(CO)₃ [tricarbonyl(trimethylenemethane)ruthenium], after each inhibitor, on two surfaces. The first is bare Ru(0001), and the second is amorphous SiO₂ with 4.1 OH per nm²"], "method": "Plane-wave PAW DFT, on periodic slabs. Learned potentials quenched any glass and proposed the poses and paths, and r²SCAN+rVV10 refined the lowest, so it gives the structures, bond lengths and charges. The other functionals' energies are single points on those structures, with hybrids only where the slab has a gap. A lower pose or path may exist, and only a few sorts of first reaction were searched. On a layer those were up to three sorts at what is left of the surface, and one attack on the inhibitor.", "known_errors": "Such calculations failed our test of whether they predict a measured selectivity. A kinetic rule, which we fixed beforehand, turned their energies into a call of growth on one surface, on the other, or with no selectivity. It was right for 22 of 50 published cases (44%), where always saying “no selectivity” is right for 25. Of the 25 selective cases it got 6 and had 3 backwards, and it called 9 of the other 25 selective. Where all the functionals agreed it was right for 19 of 38. On 24 further cases it got 11, as does that same guess. This tests the slabs, the energies and that rule together, and says nothing of any one energy's accuracy. The simpler comparisons of rates that are given here weren't tested themselves, and neither they nor the methods' agreement should be read as a forecast of whether or where a film grows. Each surface is one small, ideal patch, which is taken to stay as it is. A rate is that of the most reactive site that was found, however scarce, so a face with few such sites can seem as reactive as one with many. Steps, grain boundaries, dirt, later reactions, the precursor's decomposition in the gas and the growth of nuclei are left out, so a ratio of first steps' rates isn't a film's selectivity. This method's transition states missed our check against measurements: r²SCAN+rVV10 put 18 of 19, mostly of small molecules on silicon and metals, lower against the gas than experiments do, and was off by 0.38 eV on average (76% of their mean size, or 3.7 decades in a rate at 250 °C), and rev-vdW-DF2 by 0.30 eV (59%). A second check judged r²SCAN+rVV10's mean errors by pass marks that we fixed beforehand. Its measurements are mostly of small molecules, and its desorptions mostly of weakly bound ones, near 200 K. The 55 free-energy barriers to desorption from metals were 22% off, mostly too high, which passes, but is no better than guessing one value for all (rev-vdW-DF2 was 30% off, mostly too low, and misses). Without Au and Ag r²SCAN+rVV10's error is 32%, which would miss. The 31 on bare oxides and graphite were 18% off, which passes (rev-vdW-DF2 was 29% off, and misses). The 20 prefactors of desorption were 1.5 decades off, mostly too high, which only just passes, but is no better than guessing one value for all. The 16 free-energy barriers to a first reaction on metals were 26% off, mostly too low, which misses (rev-vdW-DF2 was 26% off, mostly too low, and misses). The 14 free-energy barriers to a layer's decomposition on metals were 51% off, mostly too high, which misses, and is no better than guessing one value for all (rev-vdW-DF2 was 50% off, and misses). The worst was four times too high, in a perfect layer that left its fragments no free site, and 3 more layers gave no value. The 10 chances that a precursor reacts at a collision were 4.2 decades off, too high in 8, which misses, and is no better than guessing one value for all (rev-vdW-DF2 was 4.0 decades off, too high in 8, and misses). About half of those references are our estimates from the dose that saturates a face, whereas the calculation is for its best site. The 12 chances that H₂ or CH₄ reacts at a collision with a metal were 1.6 decades off, too high in 12, which passes (rev-vdW-DF2 was 1.0 decades off, too high in 10, and passes). The 43 full layers' densities were 27% off, which misses. On metals the outcome was right for 42 of 43 molecules that react on heating, and 18 of 27 that leave whole, which misses. Another 5 of its slowest cases hadn't ended. No rate was checked for a precursor of Mo, Ru or Hf, on a native oxide, or for any precursor on a layer. The SiO₂ slab isn't in its lowest form. The values here count from the slab as it was prepared, unless they say otherwise.", "definitions": "Energies are electronic ones, in eV, with no zero-point term. A binding energy, a top and a reaction energy count from the surface and the molecule apart, and are negative where they lie lower. A reaction's top is its highest saddle, or what stands in for one, and its products may lie higher still. Its barrier is that top above the whole molecule's bound state, as it's given. No barrier was searched between that state and the gas or a path's start, so the desorption barrier is taken as the binding's size. A reaction's values are those of the site where its path was followed, and its product may lie lower at another. A table of the fastest reaction's rates takes each method's own fastest at each temperature. But on a layer each reaction's way in from the gas was followed too, and gives the top where it's the harder step. A layer's loss counts from the intact layer, with any co-reactant apart. It's that of one of the better-held molecules, so a weaker one may go sooner, and the last ones later. A method that has no value for it is given r²SCAN+rVV10's in the fates. Those and the uptakes are a freshly dosed layer's, before any co-reactant. A star marks what is bound to the surface, and ·H a molecule or ligand that has taken up a hydrogen.", "rates": {"about": "Rates are by transition-state theory, from each named method's energies on r²SCAN+rVV10's structures, with a value for each temperature. The spread is the range of the methods' logarithms. rev-vdW-DF2 and optB88-vdW are close kin, so their agreement shows little. Gases are ideal, with their translation, rigid rotation, symmetry number and spin. Calculated vibrations are r²SCAN+rVV10's harmonic ones, of the whole molecule and of the surface's light atoms that it engages. A small imaginary one counts as real, and any under 50 cm⁻¹ is raised to that. Estimated vibrations come from a rule of ours, which turns a gas's rigid motions into soft vibrations and is fitted to calculated ones, so their prefactors are only typical ones. On 919 calculated states, most of them outside that fit, it misses the free energy's thermal part by 12% on average (about 13-fold in a rate at 280 °C), and by far more with bulky ligands, so it's shifted to match a like calculated state where there is one. For a bulky precursor that is bonded or reacting on an insulator's layer, that shift instead comes from fits of ours to how tightly its structure is held, made on about 4,000 calculated states. With each face left out in turn, they miss those states' thermal part by 5% on average (about threefold in a rate at 250 °C). They're less sure in the most crowded states, and at a top that is no saddle. On a conductor's layer the same fits are used, and are less sure, since they were made on insulators. They're corrected there by half of their mean miss on the clean face, for that precursor or else for others. Every site is taken to cover 0.2 nm², to match the calculated one, to ignore its neighbours and to trap each molecule that strikes it while it's empty. Desorption follows from that by detailed balance. “At once” marks a constant over kT/h, about 10¹³ s⁻¹, where this theory fails and no spread is given. A reaction's rate is how fast an unreacted site is converted for good, if that were its only reaction. A product can fall back until its by-product leaves, or until a further step uses it up, which is assumed to take a second. Only the time that a site spends unreacted is counted, so a rate can exceed that step's. An H atom that splits off an arriving molecule on a metal is assumed not to return. The rate includes the wait for a molecule, so it can't exceed the collisions, and methods that all reach that limit may still differ on the barrier. Tunnelling, other conformers and a weakly bound molecule's free gliding are left out, so the spread isn't the whole error. These are single steps on an ideal face, and not rates of growth.", "celsius": [150, 250, 350], "pressures_Pa": {"precursor": 10, "inhibitor": 100}}, "surfaces": {"Ru(0001)": {"is": "bare Ru(0001)", "work_function_eV": {"r²SCAN+rVV10": 5.15}}, "SiO₂": {"is": "amorphous SiO₂ with 4.1 OH per nm²", "note": "This is one patch of 1.5 nm² of one glass, whose sites differ from each other and from other patches'. It has strained small rings, and hollows about 5 Å deep.", "its_form_here": "These are the values of another form of the surface, 0.02 eV below the prepared one in r²SCAN+rVV10, to which it relaxed once a molecule was taken off.", "slab's_band_edges_from_the_vacuum_eV": {"r²SCAN+rVV10": {"highest_filled": -7.92, "lowest_empty": -1.73}, "HSE06-D3(BJ)": {"highest_filled": -8.86, "lowest_empty": -1.55}}}}, "precursor_on_the_clean_surfaces": {"Ru(0001)": {"cell": "1.01 nm², 64 atoms before the gas, 3×3 k-points and 540 eV", "doubts": ["Some of these results are doubtful; see the notes after them."], "whole_molecule": {"held_by": "10 bonds between its C and the face's Ru, 3 bonds between its Ru and the face's Ru and 1 bond between its O and the face's Ru", "shortest_distances_Å": {"its C to the face's Ru": 2.0, "its Ru to the face's Ru": 2.66, "its O to the face's Ru": 2.19}, "its_most_stretched_bond": "Ru–C, by 61%", "bader_charge_of_the_bound_molecule_e": -1.39, "binding_energy_eV": {"r²SCAN+rVV10": -4.17, "rev-vdW-DF2": -3.54, "optB88-vdW": -3.2, "spread": "0.97 eV (23%)"}, "vibrations": "calculated", "desorption": {"log10_prefactor_per_second_at_250_C": 18.9, "log10_rate_constant_per_second": {"r²SCAN+rVV10": [-22.5, -15.8], "rev-vdW-DF2": [-24.7, -16.3, -10.7], "optB88-vdW": [-20.7, -13.1, -8.0]}}}, "fastest_reaction_by_r²SCAN+rVV10_at_250_C": {"equation": "Ru(tmm)(CO)₃ → C₇H₅O₃Ru* + H*, by C–H scission", "doubts": ["Its top is the highest structure on the lowest way through all that DFT's search calculated, and may be no true saddle.", "Some of these results are doubtful; see the notes after them."], "sort": "scission of one of its C–H bonds", "lengths_at_its_top_Å": {"C–H, parting": 1.57}, "bader_charge_of_the_gas's_atoms_at_its_end_e": -1.74, "reaction_energy_eV": {"r²SCAN+rVV10": -4.55, "rev-vdW-DF2": -3.88, "optB88-vdW": -3.49, "spread": "1.06 eV (23%)"}, "vibrations": "calculated", "log10_prefactor_per_second_at_250_C": 13.1, "notes_on_the_results": {"doubts": ["An approximate top stands in for its transition state, so its rate is rough."]}}, "other_reactions": [{"equation": "Ru(tmm)(CO)₃ → Ru(tmm)(CO)₂* + CO*", "doubts": ["Some of these results are doubtful; see the notes after them."], "r²SCAN+rVV10": {"reaction_energy_eV": -4.26}, "notes_on_the_results": {"doubts": ["At 250 °C its product mostly falls back.", "Its top has no imaginary vibration among the atoms that were moved, so it's very flat, or needs more of the face to move.", "Its reaction energy is that of a lower form of the product, to which no way was calculated."]}}], "notes_on_the_results": {"doubts": ["The bound molecule has a bond far longer than in the gas (Ru–C, by 61%), so it's only loosely called whole. Its binding, and the barriers that count from it, are those of a molecule that has already opened or partly come apart."]}}, "SiO₂": {"cell": "1.45 nm², 101 atoms before the gas, 1×1 k-points and 540 eV", "whole_molecule": {"held_by": "1 hydrogen bond between its O and the face's H", "shortest_distances_Å": {"its O to the face's H": 2.04}, "bader_charge_of_the_bound_molecule_e": 0.04, "binding_energy_eV": {"r²SCAN+rVV10": -0.86, "rev-vdW-DF2": -0.73, "optB88-vdW": -1.06, "HSE06-D3(BJ)": -0.93, "ωB97M-V": -0.89, "spread": "0.33 eV (38%)"}, "vibrations": "calculated", "desorption": {"log10_prefactor_per_second_at_250_C": 17.6, "log10_rate_constant_per_second": {"r²SCAN+rVV10": [8.8, 10.5, 11.6], "rev-vdW-DF2": [10.3, 11.7, 12.7], "optB88-vdW": [6.3, 8.5, 9.9], "HSE06-D3(BJ)": [7.9, 9.8, 11.0], "ωB97M-V": [8.4, 10.2, 11.4], "spread": [4.0, 3.2, 2.8]}}}, "fastest_reaction_by_r²SCAN+rVV10_at_250_C": {"equation": "O–H* + Ru(tmm)(CO)₃ → O–Ru(CO)₃(tmm·H)*", "doubts": ["Some of these results are doubtful; see the notes after them."], "sort": "addition of the face's O–H to its tmm ligand and its Ru", "lengths_at_its_top_Å": {"O–H, parting": 1.51, "H–C, forming": 1.3, "Ru–O, forming": 3.41}, "bader_charge_of_the_gas's_atoms_at_its_end_e": 0.73, "reaction_energy_eV": {"r²SCAN+rVV10": -1.23, "rev-vdW-DF2": -1.05, "optB88-vdW": -1.39, "HSE06-D3(BJ)": -1.19, "ωB97M-V": -1.33, "spread": "0.34 eV (28%)"}, "vibrations": "calculated", "log10_prefactor_per_second_at_250_C": 12.0, "notes_on_the_results": {"doubts": ["By r²SCAN+rVV10 at 250 °C its product mostly falls back, so its rate rests on the assumed further step, and would be higher if that is quicker.", "Its reaction energy is that of a lower form of the product, to which no way was calculated."]}}, "other_reactions": [{"equation": "Ru(tmm)(CO)₃ → Ru(tmm)(CO)₂* + CO", "doubts": ["Some of these results are doubtful; see the notes after them."], "r²SCAN+rVV10": {"reaction_energy_with_the_by_product_in_the_gas_eV": 0.93}, "notes_on_the_results": {"doubts": ["Its saddle is very loose, or another motion's."]}}]}}, "inhibitor_on_the_clean_surfaces": {"Ru(0001)": {"cell": "1.01 nm², 64 atoms before the gas, 3×3 k-points and 510 eV", "whole_molecule": "No adsorbed state in which it stays whole is given.", "fastest_reaction_by_r²SCAN+rVV10_at_250_C": {"equation": "SiH₃(nBu) → SiH₂(nBu)* + H*", "doubts": ["Some of these results are doubtful; see the notes after them."], "sort": "scission of its Si–H bond", "bader_charge_of_the_gas's_atoms_at_its_end_e": 0.16, "reaction_energy_eV": {"r²SCAN+rVV10": -4.11, "rev-vdW-DF2": -3.54, "optB88-vdW": -3.3, "spread": "0.81 eV (20%)"}, "vibrations": "calculated", "notes_on_the_results": {"doubts": ["No barrier was found on the path to its product, so its rate is an upper limit."]}}, "other_reactions": [{"equation": "SiH₃(nBu) → C₄H₁₁Si* + H*, by C–H scission", "r²SCAN+rVV10": {"reaction_energy_eV": -2.97}}], "notes_on_the_results": {"doubts": ["No bound state of the whole molecule was found, as the poses that DFT relaxed reacted."]}}, "SiO₂": {"cell": "1.45 nm², 101 atoms before the gas, 1×1 k-points and 540 eV", "whole_molecule": {"held_by": "1 dihydrogen bond between its H and the face's H", "shortest_distances_Å": {"its H to the face's H": 1.78}, "bader_charge_of_the_bound_molecule_e": 0.04, "binding_energy_eV": {"r²SCAN+rVV10": -0.71, "rev-vdW-DF2": -0.67, "optB88-vdW": -0.94, "HSE06-D3(BJ)": -0.83, "ωB97M-V": -0.77, "spread": "0.27 eV (38%)"}, "vibrations": "calculated", "desorption": {"log10_prefactor_per_second_at_250_C": 17.3, "log10_rate_constant_per_second": {"r²SCAN+rVV10": [10.2, 11.6, 12.5], "rev-vdW-DF2": [10.6, 11.9, 12.8], "optB88-vdW": [7.4, 9.3, 10.6], "HSE06-D3(BJ)": [8.7, 10.4, 11.5], "ωB97M-V": [9.5, 11.0, 12.0], "spread": [3.2, 2.6, 2.2]}}}, "fastest_reaction_by_r²SCAN+rVV10_at_250_C": {"equation": "O–H* + SiH₃(nBu) → O–SiH₂(nBu)* + H₂", "sort": "exchange of its H with the face's O–H", "lengths_at_its_top_Å": {"O–H, parting": 1.18, "Si–H, parting": 1.71, "H–H, forming": 1.04, "Si–O, forming": 1.85}, "reaction_energy_with_the_by_product_in_the_gas_eV": {"r²SCAN+rVV10": -1.33, "rev-vdW-DF2": -1.31, "optB88-vdW": -1.63, "HSE06-D3(BJ)": -1.35, "ωB97M-V": -1.4, "spread": "0.32 eV (24%)"}, "desorption_barrier_of_the_by_product_eV": {"r²SCAN+rVV10": 0.03, "rev-vdW-DF2": 0.04, "optB88-vdW": 0.05, "HSE06-D3(BJ)": 0.05, "ωB97M-V": 0.04, "spread": "0.02 eV"}, "vibrations": "calculated", "log10_prefactor_per_second_at_250_C": 11.2}}}, "inhibitor_layers": {"Ru(0001)": {"form": "a layer of SiC₄H₁₀ from SiH₃(nBu), held by Si–Ru bonds (SiH₃(nBu) → SiC₄H₁₀* + H₂)", "molecules_in_the_cell": 10, "molecules_per_nm2": 6.3, "height_Å": 7.8, "bonds_to_the_face": {"Si–Ru": {"for_each_molecule": 3.0, "mean_Å": 2.36}}, "share_of_the_face_hidden_from_above": 1.0, "widest_opening_from_above_Å": 0.0, "widest_opening_with_one_missing_Å": 0.6, "energy_of_adding_the_first_eV": {"r²SCAN+rVV10": -2.83, "rev-vdW-DF2": -2.51, "optB88-vdW": -2.39, "spread": "0.44 eV (16%)"}, "loss_by_heat": {"equation": "SiC₄H₁₀* + SiC₄H₉* + H* → Si₂C₄H₁₁* + C₄H₉*", "doubts": ["Some of these results are doubtful; see the notes after them."], "reaction_energy_eV": {"r²SCAN+rVV10": 2.08, "rev-vdW-DF2": 1.89, "optB88-vdW": 1.96, "spread": "0.19 eV (9%)"}, "vibrations": "calculated and estimated", "log10_rate_of_crossing_its_top_per_molecule_per_second": {"r²SCAN+rVV10": [-16.7, -10.9, -7.0], "rev-vdW-DF2": [-13.9, -8.7, -5.1], "optB88-vdW": [-14.7, -9.4, -5.7], "spread": [2.8, 2.2, 1.9]}, "notes_on_the_results": {"doubts": ["By r²SCAN+rVV10 at 250 °C its product mostly falls back, so its rate of crossing is an upper limit on its decomposing by this path.", "In SiC₄H₁₀* + SiC₄H₉* + H* → Si₂C₄H₁₁* + C₄H₉* nothing was followed to the gas. Its products lie where the path ended, which may be far above their lowest places. So the molecule may decompose nearly as fast as it crosses that top."]}}}, "SiO₂": {"no_layer": "No layer was built, since by r²SCAN+rVV10 the whole molecule leaves within a second even at 100 °C, and no reaction that was found would leave a lasting product within an hour at 1 kPa and up to 400 °C."}}, "precursor_on_a_full_layer": {"Ru(0001)": {"cell": "1.57 nm², with 250 atoms in the slab and its layer, 2×2 k-points and a cutoff of 540 eV", "whole_molecule": {"held_by": "no bond or hydrogen bond, going by distances", "shortest_distances_Å": {"its O to an inhibitor's H": 2.62}, "height_of_its_Ru_above_the_undisturbed_layer's_highest_heavy_atom_Å": 3.8, "bader_charge_of_the_bound_molecule_e": -0.01, "binding_energy_eV": {"r²SCAN+rVV10": -0.39, "rev-vdW-DF2": -0.31, "optB88-vdW": -0.49, "spread": "0.18 eV (46%)"}, "vibrations": "estimated", "desorption": {"log10_rate_constant_per_second": {"r²SCAN+rVV10": ["at once", "at once", "at once"], "rev-vdW-DF2": ["at once", "at once", "at once"], "optB88-vdW": ["at once", "at once", "at once"]}}}, "notes_on_the_results": {"doubts": ["The search met a form of the layer that lies 0.47 eV below the one that it was given, and its energies count from that."]}}}, "precursor_on_a_layer_with_one_molecule_missing": {"Ru(0001)": {"cell": "1.57 nm², with 235 atoms in the slab and its layer, 2×2 k-points and a cutoff of 540 eV", "whole_molecule": {"held_by": "no bond or hydrogen bond, going by distances", "shortest_distances_Å": {"its C to an inhibitor's H": 2.68}, "height_of_its_Ru_above_the_undisturbed_layer's_highest_heavy_atom_Å": 2.9, "bader_charge_of_the_bound_molecule_e": -0.01, "binding_energy_eV": {"r²SCAN+rVV10": -0.42, "rev-vdW-DF2": -0.37, "optB88-vdW": -0.58, "spread": "0.21 eV (50%)"}, "vibrations": "estimated", "desorption": {"log10_rate_constant_per_second": {"r²SCAN+rVV10": ["at once", "at once", "at once"], "rev-vdW-DF2": ["at once", "at once", "at once"], "optB88-vdW": [12.0, "at once", "at once"]}}}, "notes_on_the_results": {"doubts": ["The search met a form of the layer that lies 0.75 eV below the one that it was given, and its energies count from that."]}}}, "comparison": {"about": "These are calculated steps on ideal slabs, and no forecast of whether or where a film grows, even where the methods agree. A rule that we built on such steps called 22 of 50 published cases of selective deposition rightly (44%), where always saying “no selectivity” gets 25. What follows comes from the same states as the rates above. The precursor's uptake is how often an empty site gains it for at least a second. Where the bound molecule stays that long, every collision is assumed to count, less any that a calculated saddle before that state turns back. Otherwise it's the collisions times the chance of its likeliest reaction that leaves its central atom there. It has a range where a product can fall back or carry that atom off, or where the whole molecule, if it ignored its neighbours, would fill most sites but leaves within a second, as the further step that uses that state up takes a second or no time. Where r²SCAN+rVV10 has a by-product leave within that second, its calculated exit is the further step, and gives no range. By our own criterion the inhibitor stays where a lone molecule takes the layer's form within 100 s at 100 Pa, and then can't return to the gas within a second. A form that loses an H to a metal, or an acidic one to a bare metallic nitride's N or a metal's adsorbed O (whose hop to the metal is assumed), stays instead unless it's over 0.2 eV uphill in free energy, with that H adsorbed or gone as H₂ at 0.1 Pa, and always where we lack the H's energy. The layer is then taken to be complete, unless heat removes one of its molecules, or takes one over the top of a scission on a metal (other than a β hydrogen's), within a second, which may only thin it, and the precursor then has no rate. Nor has it where a form that wouldn't last crosses such a top, or loses one of two fragments other than H, sooner than it returns to the gas. Otherwise, where no form stays the surface is taken to be clean, though a few molecules may still break there, and where only another form does, whose layer wasn't calculated, the precursor has no rate. A layer is full by our own cut-off on what a further molecule gains, and a missing molecule's site is as it was before the inhibitor came. Further bonds, cross-links and reactions of a molecule's leftover ligands are left out, and only a few sorts of loss were searched. A form that has given off a by-product is assumed not to return, though on a hydroxylated oxide it might, by taking a neighbouring OH's proton.", "the_inhibitor's_fate": {"Ru(0001)": {"r²SCAN+rVV10": ["stays", "stays", "stays"], "rev-vdW-DF2": ["stays", "stays", "stays"], "optB88-vdW": ["stays", "stays", "stays"]}, "SiO₂": {"r²SCAN+rVV10": ["reacts too slowly to stay", "reacts too slowly to stay", "reacts too slowly to stay"], "rev-vdW-DF2": ["reacts too slowly to stay", "reacts too slowly to stay", "reacts too slowly to stay"], "optB88-vdW": ["reacts too slowly to stay", "reacts too slowly to stay", "reacts too slowly to stay"], "HSE06-D3(BJ)": ["reacts too slowly to stay", "reacts too slowly to stay", "reacts too slowly to stay"], "ωB97M-V": ["reacts too slowly to stay", "reacts too slowly to stay", "reacts too slowly to stay"]}}, "log10_of_the_precursor's_uptake_on_Ru(0001)_over_that_on_SiO₂": {"without the inhibitor": {"r²SCAN+rVV10": [7.6, 8.0, "7.0 to 9.6"], "rev-vdW-DF2": [8.5, "7.9 to 9.6", "7.5 to 11.0"], "optB88-vdW": [4.5, "4.7 to 6.4", "4.8 to 8.3"], "spread": [4.0, 3.3, 2.7]}}, "at_250_C": {"the inhibitor": "By r²SCAN+rVV10, on Ru(0001) the inhibitor stays, and on SiO₂ it reacts too slowly to stay. On Ru(0001) each of its molecules keeps a reactive group on its Si, whose further reactions are left out. On Ru(0001) no rate is given for the layer's loss by H₂. The film's own surface is like Ru(0001), so in this model further doses of the inhibitor would fare on the film as they do there.", "without the inhibitor": "By r²SCAN+rVV10, on Ru(0001) the precursor binds by 4.2 eV and stays, and is assumed to be taken up at every collision, which is an upper limit, as any barrier on its way in is left out. On Ru(0001) its bound state already has a bond far longer than in the gas, and so is partly reacted. On SiO₂ the precursor is taken up by reacting (O–H* + Ru(tmm)(CO)₃ → O–Ru(CO)₃(tmm·H)*), at about 10^-4 s⁻¹. Its calculated uptake is at least tenfold faster on Ru(0001) by all 3 methods."}}, "run_times": {"about": "Measured hours of all the calculations that this pair draws on, most of which other records share. A card is a GPU.", "programs": ["dft", "dft", "PET-MAD-S 1.6.0", "dft-python", "simple-dftd3 1.7"], "r²SCAN+rVV10": {"core_hours": 1202.64}, "rev-vdW-DF2": {"core_hours": 243.56}, "optB88-vdW": {"core_hours": 221.49}, "HSE06-D3(BJ)": {"core_hours": 5.61, "card_hours": 0.05}, "ωB97M-V": {"core_hours": 22.43, "card_hours": 0.13}, "searches, and other runs": {"core_hours": 806.11, "card_hours": 0.19}}}